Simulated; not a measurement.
{"material": "amorphous SiO₂/largely crystalline HfO₂ with an oxide layer of 75% V and 25% Mg", "family": "dipole layers between amorphous silica and largely crystalline hafnia", "design": {"dopant": "Mg", "codopant": "V", "share": 75}, "added_cations_1e14_per_cm2": {"Mg": 1.81, "V": 5.44}, "method": "Learned potentials made this structure. NEP89 quenched the two films, and PET-MAD relaxed them, and then, with every mass set to 25 u, melted the middle of the stack at 5000 K, held it at 3200 K for 4.5 ps, cooled it to 1400 K in 9 ps and then to 100 K, and relaxed it. r²SCAN at 500 eV (PAW, Γ point, dipole correction) then relaxed it for up to 12 steps, towards 0.12 eV/Å. Atoms tagged 0 stayed where the potentials put them, and those tagged 2 moved as one body. The undoped stacks' and crystalline oxides' values were calculated beforehand in the DFT code, with the same PAW files. A threshold shift is the vacuum step of a blank, which is the same stack with a layer of HfO₂, less this stack's.", "check_against_measurements": "This method missed its check: for six elements, differences between mean shifts were 0.32 V off, where 0.25 was allowed and predicting no change gives 0.44. That supports a large change's direction, and not its size. The other quantities are unchecked. No measured shift was compared for V.", "limits": "There is no silicon channel, gate metal or fixed charge, and the layer was put at the interface by hand. The potentials have no explicit long-range electrostatics. PET-MAD's energies favour large dipoles more than r²SCAN's do, so it probably exaggerates differences between layers. The slab's free faces can set its gap. The melt's height is fixed by an assumed volume for each oxide, which the added thickness mostly repeats.", "note": "This is one small glass. Its step scatters from glass to glass by 0.6 to 1.2 V, depending on the layer, so only the mean of many is a prediction. A state's shares are as the DFT code divides it among the atoms, and another division would give other shares.", "zero_of_the_shifts": "The blank only adds HfO₂ to HfO₂, which should shift nothing, yet its vacuum step lies 0.26 ± 0.05 V from that of the stack with no layer, for an unknown cause. So the zero of these shifts is unsure by about that much, and those from the blank were mostly more negative than the measured ones. This layer's mean shift is negative from the blank and positive from the stack with no layer, so the calculation doesn't show which way it moves a threshold.", "threshold_shift_of_all_cells_V": {"mean": -0.154, "standard_error": 0.07, "cells": 122, "mean_from_the_stack_with_no_layer": 0.121}, "r2SCAN": {"vacuum_step_hafnia_less_silica_eV": -2.232, "slab_gap_eV": 1.819, "highest_filled_state_shares": {"O": 0.94, "Si": 0.04, "Hf": 0.0, "V": 0.0, "Mg": 0.01}, "lowest_empty_state_shares": {"O": 0.24, "Si": 0.0, "Hf": 0.03, "V": 0.73, "Mg": 0.0}, "threshold_shift_V": 0.815, "largest_force_left_eV_per_angstrom": 0.43, "dopants": {"Mg": {"effective_coordination_number": 4.13, "oxygen_bond_angstrom": 1.973, "share_of_its_oxygens_on_Si": 0.11, "share_of_its_oxygens_on_Hf": 0.22}, "V": {"effective_coordination_number": 3.7, "oxygen_bond_angstrom": 1.708, "share_of_its_oxygens_on_Si": 0.23, "share_of_its_oxygens_on_Hf": 0.32}}, "Si_O_Si_bridges": 45, "oxygens_on_one_Si": 6, "O_O_bonds": 0}, "structure_from_the_learned_potentials": {"cell_angstrom": [10.5, 10.5, 30.0], "elements": "O O O O O O Si O O O O O Si Si O O Si O O Si O O Si Si O O O Si O Si Si O O O O O Si O O O Si O O Si Si Si O Si Si Si Si Si O O Si Si O O O O O Si O O Si O O O O O O O Hf O Hf Hf O Hf Hf Hf O Hf O O O O O O O Hf Hf O Hf Hf O O O O Hf O O O Hf O O O O Hf O O O O O Hf O O O Hf Hf Hf O Hf O O O Hf Hf O O O O O O O O O O Hf Hf O O O Hf O V O O Mg O V O O O V O O O V O O O Mg V O O O O V O", "tags": "1101110100001111010000111111010101100110101000101111100111111001100000012111212122221221212121112122112121121112211121111222212211221222212111221111111111111111111111111", "positions_angstrom": [[9.144, 2.602, 11.253], [5.161, 7.01, 14.105], [5.738, 10.232, 6.486], [4.551, 3.292, 12.826], [3.364, 9.952, 19.1], [3.676, 8.839, 12.883], [6.43, 6.566, 7.715], [1.633, 6.615, 11.936], [1.25, 0.537, 7.6], [0.655, 1.933, 5.479], [3.642, 8.702, 6.925], [6.142, 5.999, 9.236], [6.151, 3.162, 13.234], [4.961, 6.515, 10.225], [10.044, 1.307, 9.242], [6.149, 9.409, 13.056], [0.728, 7.141, 8.116], [2.147, 1.663, 9.724], [9.621, 7.134, 5.569], [8.644, 1.46, 8.454], [10.139, 5.967, 7.873], [3.02, 0.403, 5.806], [3.924, 3.716, 11.394], [1.281, 0.977, 13.5], [8.095, 3.86, 16.948], [7.093, 0.838, 11.302], [10.037, 8.318, 12.002], [1.464, 5.104, 12.478], [0.461, 9.756, 5.374], [6.995, 0.272, 12.827], [0.999, 1.764, 8.636], [4.351, 5.17, 10.836], [2.16, 6.698, 7.463], [0.688, 7.341, 9.699], [6.742, 3.434, 11.712], [4.944, 6.432, 7.0], [1.363, 0.512, 5.983], [7.601, 2.421, 9.268], [8.51, 10.306, 13.215], [7.773, 0.113, 8.228], [3.71, 1.172, 9.741], [8.379, 9.39, 6.057], [6.42, 1.568, 13.672], [7.14, 9.61, 7.114], [4.124, 10.233, 6.864], [3.674, 7.267, 7.635], [2.337, 3.978, 11.692], [10.28, 2.947, 6.464], [0.888, 7.84, 11.2], [9.697, 9.212, 13.326], [3.037, 9.879, 11.833], [7.596, 2.344, 10.877], [10.418, 4.659, 12.345], [0.056, 8.493, 7.52], [9.87, 8.713, 6.067], [5.141, 8.133, 12.912], [1.832, 9.134, 11.086], [0.506, 10.076, 13.716], [4.344, 2.585, 10.261], [9.355, 8.161, 14.534], [1.865, 3.369, 16.671], [9.252, 5.818, 6.517], [8.962, 2.128, 7.002], [5.436, 7.445, 11.462], [9.698, 3.226, 12.613], [9.746, 4.379, 5.873], [3.961, 7.389, 9.23], [6.796, 8.162, 7.778], [7.65, 5.815, 6.922], [4.055, 0.388, 8.357], [0.745, 3.134, 7.779], [8.649, 6.723, 16.993], [5.166, 6.789, 23.096], [10.469, 4.732, 18.845], [5.029, 0.55, 19.295], [8.872, 6.023, 18.982], [5.165, 2.905, 24.569], [6.936, 8.362, 20.51], [3.415, 4.201, 24.199], [1.646, 0.561, 19.395], [1.666, 2.905, 24.572], [6.917, 9.452, 24.197], [10.416, 0.422, 22.811], [6.915, 2.951, 22.615], [1.692, 7.07, 20.904], [5.168, 8.157, 24.567], [5.165, 0.097, 24.621], [1.714, 1.892, 20.941], [3.413, 2.95, 22.614], [1.698, 5.905, 19.122], [3.416, 9.451, 24.197], [8.643, 1.852, 20.96], [6.913, 4.201, 24.199], [10.37, 3.354, 20.42], [1.681, 9.593, 20.868], [0.004, 7.231, 18.98], [3.416, 0.423, 22.807], [8.579, 9.617, 20.724], [8.663, 6.787, 23.097], [10.419, 8.201, 22.611], [3.455, 4.637, 18.784], [10.36, 1.941, 19.032], [10.416, 9.449, 24.198], [6.912, 1.852, 19.067], [3.417, 5.674, 22.81], [10.442, 9.976, 19.152], [5.262, 9.583, 20.673], [1.665, 6.787, 23.095], [6.343, 4.212, 18.71], [1.636, 0.553, 17.351], [5.201, 0.18, 17.155], [8.666, 8.156, 24.568], [8.665, 0.098, 24.626], [6.817, 3.284, 20.57], [1.68, 4.406, 20.611], [3.522, 2.013, 18.903], [10.416, 2.949, 22.617], [8.773, 0.598, 19.346], [10.443, 8.494, 20.547], [3.401, 3.301, 20.502], [8.515, 3.315, 13.667], [5.167, 1.538, 23.096], [3.417, 8.2, 22.612], [1.665, 5.347, 24.622], [5.165, 5.347, 24.624], [5.12, 5.892, 19.187], [1.665, 1.537, 23.099], [8.667, 2.906, 24.572], [8.51, 4.393, 20.354], [5.116, 4.466, 20.784], [8.662, 5.347, 24.625], [6.914, 5.673, 22.809], [3.48, 7.15, 18.992], [6.919, 8.202, 22.612], [1.665, 8.155, 24.566], [6.918, 0.425, 22.809], [1.666, 0.096, 24.624], [3.416, 8.466, 20.526], [10.414, 4.201, 24.201], [10.109, 1.813, 15.976], [5.169, 7.082, 20.946], [8.734, 7.069, 20.878], [8.667, 1.538, 23.1], [10.413, 5.673, 22.811], [5.195, 5.554, 15.226], [5.131, 1.84, 20.942], [4.092, 10.482, 10.777], [9.093, 3.406, 15.418], [10.422, 4.808, 15.636], [6.839, 2.955, 17.506], [7.614, 1.157, 16.816], [5.488, 2.854, 16.585], [6.879, 8.8, 15.9], [1.531, 4.986, 15.75], [9.056, 9.39, 17.06], [2.469, 0.745, 12.468], [1.771, 6.12, 16.963], [1.211, 1.753, 16.29], [6.977, 9.832, 18.758], [1.906, 5.245, 14.039], [6.252, 4.346, 14.393], [3.735, 3.403, 17.266], [8.557, 8.167, 16.119], [0.37, 2.228, 13.147], [5.638, 5.996, 16.763], [6.918, 6.932, 19.067], [2.087, 1.326, 14.868], [6.769, 10.187, 16.994], [3.781, 4.752, 15.588]]}, "structure_after_r2SCAN": {"cell_angstrom": [10.5, 10.5, 30.0], "elements": "O O O O O O Si O O O O O Si Si O O Si O O Si O O Si Si O O O Si O Si Si O O O O O Si O O O Si O O Si Si Si O Si Si Si Si Si O O Si Si O O O O O Si O O Si O O O O O O O Hf O Hf Hf O Hf Hf Hf O Hf O O O O O O O Hf Hf O Hf Hf O O O O Hf O O O Hf O O O O Hf O O O O O Hf O O O Hf Hf Hf O Hf O O O Hf Hf O O O O O O O O O O Hf Hf O O O Hf O V O O Mg O V O O O V O O O V O O O Mg V O O O O V O", "tags": "1101110100001111010000111111010101100110101000101111100111111001100000012111212122221221212121112122112121121112211121111222212211221222212111221111111111111111111111111", "positions_angstrom": [[9.457, 2.667, 11.505], [5.403, 7.048, 13.932], [5.738, 10.232, 6.486], [4.636, 3.119, 12.72], [3.896, 10.474, 19.616], [3.863, 8.918, 12.881], [6.43, 6.566, 7.715], [1.717, 6.608, 12.01], [1.25, 0.537, 7.6], [0.655, 1.933, 5.479], [3.642, 8.702, 6.925], [6.142, 5.999, 9.236], [6.196, 3.046, 13.202], [4.98, 6.536, 10.214], [10.054, 1.286, 9.242], [6.387, 9.394, 12.978], [0.728, 7.141, 8.116], [2.142, 1.656, 9.73], [9.621, 7.134, 5.569], [8.644, 1.46, 8.454], [10.139, 5.967, 7.873], [3.02, 0.403, 5.806], [3.972, 3.726, 11.374], [1.49, 0.871, 13.731], [8.657, 4.14, 17.226], [7.5, 0.819, 11.384], [10.2, 8.343, 12.119], [1.668, 5.148, 12.706], [0.461, 9.756, 5.374], [7.247, 0.249, 12.883], [0.999, 1.764, 8.636], [4.432, 5.212, 10.932], [2.16, 6.698, 7.463], [0.715, 7.34, 9.725], [6.984, 3.379, 11.811], [4.944, 6.432, 7.0], [1.363, 0.512, 5.983], [7.796, 2.47, 9.406], [8.708, 10.28, 13.429], [7.773, 0.113, 8.228], [3.72, 1.221, 9.714], [8.379, 9.39, 6.057], [6.545, 1.5, 13.685], [7.14, 9.61, 7.114], [4.124, 10.233, 6.864], [3.674, 7.267, 7.635], [2.429, 4.014, 11.819], [10.28, 2.947, 6.464], [0.993, 7.826, 11.232], [9.877, 9.162, 13.494], [3.146, 9.902, 11.831], [7.944, 2.352, 11.011], [10.641, 4.655, 12.802], [0.056, 8.493, 7.52], [9.87, 8.713, 6.067], [5.318, 8.202, 12.808], [1.992, 9.08, 11.082], [0.69, 9.988, 13.953], [4.326, 2.678, 10.148], [9.496, 8.102, 14.696], [2.601, 3.478, 16.674], [9.252, 5.818, 6.517], [8.962, 2.128, 7.002], [5.521, 7.551, 11.34], [9.948, 3.188, 12.959], [9.746, 4.379, 5.873], [3.961, 7.389, 9.23], [6.796, 8.162, 7.778], [7.65, 5.815, 6.922], [4.055, 0.388, 8.357], [0.745, 3.134, 7.779], [9.177, 7.014, 17.476], [5.726, 7.387, 23.577], [10.975, 5.21, 19.318], [5.525, 1.106, 19.701], [9.417, 6.541, 19.444], [5.726, 3.503, 25.05], [7.538, 8.932, 20.96], [3.976, 4.799, 24.68], [2.166, 1.095, 19.843], [2.226, 3.504, 25.053], [7.477, 10.05, 24.678], [10.976, 1.02, 23.292], [7.476, 3.549, 23.096], [2.242, 7.639, 21.376], [5.728, 8.755, 25.048], [5.726, 0.696, 25.102], [2.283, 2.453, 21.423], [3.974, 3.548, 23.095], [2.227, 6.381, 19.455], [3.976, 10.05, 24.678], [9.166, 2.439, 21.453], [7.474, 4.799, 24.68], [10.933, 3.9, 20.907], [2.199, 10.165, 21.331], [0.574, 7.72, 19.424], [3.976, 1.021, 23.288], [9.18, 10.195, 21.305], [9.224, 7.386, 23.578], [10.98, 8.8, 23.092], [4.072, 5.124, 19.243], [10.934, 2.441, 19.567], [10.976, 10.047, 24.679], [7.519, 2.35, 19.469], [3.977, 6.272, 23.291], [10.962, 10.453, 19.535], [5.888, 10.13, 21.019], [2.226, 7.385, 23.576], [6.962, 4.807, 19.146], [2.392, 0.943, 17.813], [5.827, 0.529, 17.738], [9.226, 8.754, 25.049], [9.226, 0.696, 25.107], [7.41, 3.783, 21.032], [2.248, 4.964, 21.015], [4.023, 2.518, 19.384], [10.977, 3.547, 23.098], [9.346, 1.104, 19.88], [11.02, 9.006, 20.999], [3.944, 3.815, 20.964], [8.798, 3.193, 14.035], [5.727, 2.136, 23.578], [3.977, 8.799, 23.093], [2.226, 5.945, 25.103], [5.726, 5.945, 25.105], [5.662, 6.411, 19.828], [2.226, 2.136, 23.58], [9.227, 3.505, 25.053], [9.056, 4.944, 20.864], [5.696, 4.989, 21.309], [9.222, 5.945, 25.106], [7.475, 6.272, 23.29], [4.026, 7.64, 19.485], [7.48, 8.8, 23.092], [2.226, 8.754, 25.047], [7.478, 1.024, 23.29], [2.227, 0.695, 25.106], [3.941, 8.994, 20.993], [10.975, 4.799, 24.682], [10.763, 1.933, 16.538], [5.708, 7.661, 21.466], [9.294, 7.64, 21.337], [9.228, 2.137, 23.581], [10.974, 6.272, 23.292], [5.684, 5.712, 15.104], [5.71, 2.395, 21.39], [4.162, 10.594, 10.792], [9.486, 3.202, 15.765], [10.986, 4.664, 15.886], [7.36, 3.505, 17.978], [8.162, 1.511, 17.059], [5.992, 3.246, 17.11], [7.328, 9.133, 16.398], [2.035, 5.126, 15.97], [9.763, 9.564, 17.009], [2.502, 0.698, 12.527], [2.157, 6.18, 17.348], [1.892, 1.84, 16.506], [7.865, 10.226, 19.147], [2.333, 5.365, 14.208], [6.298, 4.224, 14.309], [4.256, 3.998, 17.609], [8.959, 8.322, 16.375], [0.622, 2.192, 13.536], [6.778, 6.211, 16.159], [7.422, 7.444, 19.555], [2.439, 1.067, 15.052], [7.405, 10.56, 17.42], [4.303, 5.303, 16.05]]}, "run_times": ["melt and quench of 2 cells with the learned potential PET-MAD, 64 runs (169 atoms): 4,422 to 5,879 s each on 4 vCPUs (AMD EPYC).", "r²SCAN relaxation, 128 runs (169 atoms): 109 to 1,428 s each on 16 vCPUs (AMD EPYC, Intel Xeon).", "HSE06 single point, 4 runs (169 atoms): 686 to 1,022 s each on 16 vCPUs (AMD EPYC)."]}